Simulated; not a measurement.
{"formula": "Ce6Mg23Ge", "space_group": "Fm-3m", "property": "a calculation that gave no result", "of": {"calculation": "magnetocrystalline anisotropy", "settings": {"functional": "r2SCAN", "self-consistent": false}}, "method": {"name": "magnetocrystalline anisotropy, for the crystal as relaxed in r²SCAN", "program": "dft"}, "notes": ["The remaining notes are on the crystal's structure and ground state.", "r²SCAN leaves the 4f electron of trivalent Ce at the Fermi level, which can make an insulator a metal. A partly filled 4f shell has several states in r²SCAN, and a calculation can end in one that is up to 0.1 eV per atom above the lowest.", "r²SCAN can give a metal moments that are too large, or that the real one lacks, and can choose the wrong order."], "caution": "The crystal's structure or ground state is in some doubt; see the notes after the results.", "structure": {"cell": {"a": 14.582}, "sites": [["Ce", "24e", 0.2947, 0, 0], ["Mg", "4a", 0, 0, 0], ["Mg", "24d", 0, 0.25, 0.25], ["Mg", "32f", 0.1222, 0.1222, 0.1222], ["Mg", "32f", 0.3284, 0.3284, 0.3284], ["Ge", "4b", 0.5, 0.5, 0.5]], "relaxed_in": "r²SCAN", "starting_structure": "a measured one from the Crystallography Open Database"}, "ground_state": {"method": "r²SCAN", "program": "dft", "energy_above_hull_meV_per_atom": 0, "magnetic_order": "ferrimagnetic", "kind_of_order_is_decided_in_this_method": false}, "notes_on_the_results": {"notes": ["The anisotropy is not settled, since the spins' response to spin–orbit coupling could not be solved.", "The remaining notes are on the crystal's structure and ground state.", "The magnetic order is undecided, since the lowest states are too close to rank with confidence."]}, "run_times": {"this_calculation": ["r²SCAN single point with force-theorem magnetic anisotropy, stopped by an error (30 atoms, 4×4×4 k-mesh, spin-polarised): 2.7 min on 16 vCPUs (AMD EPYC)."]}}